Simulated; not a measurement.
{"formula": "Ba4Sb2SiSe11", "space_group": "Cmc2_1", "property": "Mössbauer parameters", "of": {"nucleus": "121Sb"}, "method": {"name": "r²SCAN+rVV10", "program": "dft", "known_error": "In our tests its isomer shifts missed 16 measured ones by 0.5 mm/s on average, and its quadrupole couplings missed 83 measured ones of various elements, three of them Sb's, by 10% in the median."}, "notes": ["The parameters are for atoms at rest. Velocities are for the γ ray of 37.13 keV. The coupling is eQVzz, for the ground level's tabulated quadrupole moment Q of −543 mb (Stone, IAEA, INDC(NDS)-0833, 2021). A site's number counts its element's sites in the structure's order.", "The isomer shift is against InSb, from the density at the nucleus by a straight line that is fitted to the measured shifts of 16 sites. In our tests that line put InSb itself at +0.47 mm/s, and not at zero. How well it ranks similar crystals hasn't been tested.", "Spin–orbit coupling is left out, which can move the gradients at and beside Sb. In our tests it moved some heavy elements' by next to nothing, and Bi's in Bi₂Se₃ by over half.", "The remaining notes are on the crystal's structure and ground state.", "The gap in r²SCAN+rVV10 is typically 20 to 30% too narrow, by our tests."], "structure": {"cell": {"a": 9.426, "b": 25.614, "c": 8.781}, "sites": [["Ba", "8b", 0.2456, 0.0384, 0], ["Ba", "8b", 0.247, 0.2904, 0.2633], ["Sb", "4a", 0, 0.1489, 0.3315], ["Sb", "4a", 0, 0.3551, 0.8311], ["Si", "4a", 0, 0.4206, 0.1725], ["Se", "4a", 0, 0.0299, 0.2838], ["Se", "4a", 0, 0.0538, 0.6553], ["Se", "4a", 0, 0.1162, 0.8557], ["Se", "4a", 0, 0.2335, 0.4911], ["Se", "4a", 0, 0.268, 0.9726], ["Se", "4a", 0, 0.3753, 0.3922], ["Se", "4a", 0, 0.4941, 0.7445], ["Se", "8b", 0.191, 0.4003, 0.0245], ["Se", "8b", 0.2179, 0.164, 0.1578]], "relaxed_in": "r²SCAN+rVV10", "starting_structure": "a calculated one from the Materials Project"}, "values": {"sites": {"Sb1": {"isomer_shift_mm_per_s": -3.24, "quadrupole_coupling_mm_per_s": 8.07, "Vzz_1e21_V_per_m2": -18.4, "asymmetry": 0.06, "Vzz_axis": "at 67° to its shortest bond (to Se)"}, "Sb2": {"isomer_shift_mm_per_s": -5.38, "quadrupole_coupling_mm_per_s": 9.85, "Vzz_1e21_V_per_m2": -22.5, "asymmetry": 0.18, "Vzz_axis": "at 19° to its shortest bond (to Se)"}}, "mean_isomer_shift_mm_per_s": -4.31}, "ground_state": {"method": "r²SCAN+rVV10", "program": "dft", "energy_above_hull_meV_per_atom": 0, "magnetic_order": "none"}, "notes_on_the_results": {"notes": ["By Löwdin's projections, Sb1's valence shell holds 1.75 s and 2.64 p electrons, of which the p orbital along the axis of Vzz holds 1.03 electrons, and the two across it 0.80 each on average; Sb2's valence shell holds 1.85 s and 2.52 p electrons, of which the p orbital along the axis of Vzz holds 0.94 electrons, and the two across it 0.79 each on average. These counts move charge from anions to cations, so they compare only between sites with like neighbours, and to about 0.03 electron. In our tests such counts followed large changes of a gradient, but not always those of about 10%. In a few test crystals an s electron was worth about −19 mm/s of shift, and a p electron +1."]}, "run_times": {"this_property": ["r²SCAN+rVV10 single point with electric field gradients (36 atoms, 36 k-points): 54 s on 16 vCPUs (AMD EPYC).", "r²SCAN+rVV10 single point (36 atoms, 36 k-points): 93 s on 16 vCPUs (AMD EPYC).", "Together these used 39 vCPU-minutes."]}}